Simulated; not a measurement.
{"formula": "Sr(VO)2(PO4)2·4H2O", "space_group": "Cc", "property": "relaxed structure and formation energy", "method": {"name": "r²SCAN+U (U = 1 eV on V)", "program": "dft", "known_error": "On oxides and halides with a U in our tests, it missed measured formation enthalpies by 0.03 eV per atom and volumes by 1% on average. Its competing phases and elements may have used any of our builds. Put on one zero, their energies agreed within 0.13 meV per atom in nine of ten, but about one magnetic run in fifty ended in another state."}, "notes": ["The hull is built from a list of measured and predicted phases of these elements, in the same method. Most of those were relaxed by a learned potential and then loosely by DFT, which in a few left the potential's cell as it was.", "The energies of the metals with a U, and of O₂, F₂ and Cl₂, each have a shift that is fitted to measured formation enthalpies.", "The formation energy leaves out zero-point energy, which matters with so much hydrogen.", "A label such as V1 counts that element's sites, in the structure's order.", "In our tests on six oxides and oxyhalides of Ti or V with one d electron, the gap in r²SCAN with a U was 0.1 to 0.7 eV too narrow in three, but about 0.8 too wide in the three whose measured gaps are only 0.1 to 0.2 eV.", "r²SCAN+U can choose the wrong magnetic order, or give one to a crystal that really has none.", "A U can give moments to a compound with one d electron that really has none, as it does the metal SrVO₃, and VO₂, whose ions really pair."], "caution": "Some of these results are doubtful; see the notes after them.", "structure": {"cell": {"a": 9.015, "b": 8.996, "c": 12.818, "beta": 100.49}, "sites": [["Sr", "4a", 0.0035, 0.1902, -0.0018], ["V", "4a", 0.1194, 0.1098, 0.7017], ["V", "4a", 0.1452, 0.3853, 0.2898], ["H", "4a", 0.0543, 0.144, 0.4461], ["H", "4a", 0.2222, 0.5014, 0.4977], ["H", "4a", 0.2018, 0.0682, 0.5032], ["H", "4a", 0.1935, 0.3404, 0.5382], ["H", "4a", 0.2934, 0.3166, 0.9318], ["H", "4a", 0.3383, 0.288, 0.0568], ["H", "4a", 0.4144, -0.004, 0.9296], ["H", "4a", 0.4296, 0.0248, 0.0522], ["P", "4a", 0.3832, 0.3598, 0.7451], ["P", "4a", 0.3828, 0.1403, 0.2428], ["O", "4a", 0.0012, 0.2287, 0.3237], ["O", "4a", 0.096, 0.0874, 0.5108], ["O", "4a", 0.1078, 0.3689, 0.1636], ["O", "4a", 0.1349, 0.1164, 0.8279], ["O", "4a", 0.2104, 0.3957, 0.476], ["O", "4a", 0.2559, 0.315, 0.9981], ["O", "4a", 0.2556, 0.0533, 0.1738], ["O", "4a", 0.2738, 0.2558, 0.673], ["O", "4a", 0.3021, 0.4561, 0.8159], ["O", "4a", 0.3212, 0.2442, 0.3203], ["O", "4a", 0.3854, 0.0405, 0.495], ["O", "4a", 0.4567, 0.4544, 0.6678], ["O", "4a", 0.4623, 0.2278, 0.1643], ["O", "4a", 0.4948, 0.038, 0.3142]], "relaxed_in": "r²SCAN+U (U = 1 eV on V)", "before_relaxation": {"source": "a calculated one from the Materials Project", "space_group": "Cc", "cell": {"a": 9.102, "b": 9.107, "c": 13.13, "beta": 100.58}, "sites": [["Sr", "4a", 0, 0.1938, 0], ["V", "4a", 0.1248, 0.1104, 0.7021], ["V", "4a", 0.1442, 0.3802, 0.2862], ["H", "4a", 0.046, 0.1458, 0.453], ["H", "4a", 0.0968, 0.4551, 0.4845], ["H", "4a", 0.198, 0.0734, 0.503], ["H", "4a", 0.2038, 0.3448, 0.5531], ["H", "4a", 0.2625, 0.3103, 0.9152], ["H", "4a", 0.2752, 0.3866, 0.0214], ["H", "4a", 0.3557, 0.0201, 0.9293], ["H", "4a", 0.379, 0.0452, 0.0511], ["P", "4a", 0.3853, 0.3644, 0.7441], ["P", "4a", 0.3892, 0.1388, 0.246], ["O", "4a", 0.0008, 0.2246, 0.3221], ["O", "4a", 0.0923, 0.083, 0.5123], ["O", "4a", 0.1069, 0.362, 0.1599], ["O", "4a", 0.1542, 0.1077, 0.8297], ["O", "4a", 0.1903, 0.4, 0.486], ["O", "4a", 0.254, 0.2912, 0.9872], ["O", "4a", 0.2652, 0.0529, 0.1733], ["O", "4a", 0.2767, 0.2613, 0.6706], ["O", "4a", 0.3021, 0.461, 0.812], ["O", "4a", 0.3212, 0.2379, 0.3235], ["O", "4a", 0.3868, 0.0278, 0.497], ["O", "4a", 0.4608, 0.4563, 0.668], ["O", "4a", 0.4721, 0.2301, 0.1753], ["O", "4a", 0.4973, 0.0323, 0.3158]]}}, "values": {"formation_energy_eV_per_atom": -2.017, "energy_above_hull_meV_per_atom": 0, "band_gap_eV": 2.11, "gap_is_direct": false, "least_direct_gap_eV": 2.28, "density_g_per_cm3": 3.14, "volume_Å3_per_atom": 9.46, "magnetic_order": "ferromagnetic", "kind_of_order_is_decided_in_this_method": false, "net_moment_μB_per_formula_unit": 2.0, "dimensions_of_bonding": 3, "is_polar": true, "nearest_neighbours_Å": {"H–O": 0.97, "P–O": 1.53, "V–O": 1.6, "Sr–O": 2.54}, "neighbours": {"Sr": "9 O (8 at 2.54 to 2.75 and 1 at 3.14 Å) [3 more O at 3.35 to 3.41 Å]", "V1 and V2": "6 O (1 at 1.60, 4 at 1.99 to 2.03 and 1 at 2.35 to 2.43 Å) [VO₆ octahedron, uneven bonds, angles 73 to 105°]", "H1, H2, H3 and H6": "1 O at 0.99 Å, facing 1 O at 1.68 to 1.73 Å (O–H···O 163 to 177°)", "H4, H5 and H7": "1 O at 0.97 to 0.98 Å, facing 1 O at 1.79 to 1.96 Å (O–H···O 138 to 150°)", "H8": "1 O at 0.97 Å, facing 1 O at 2.31 Å (O–H···O 160°)", "P1 and P2": "4 O at 1.53 to 1.55 Å", "O1, O8, O9, O13 and O14": "1 P at 1.53 to 1.55 Å and 1 V at 1.99 to 2.03 Å (P–O–V 127 to 135°)", "O2 and O5": "2 H at 0.98 to 0.99 Å (103 to 106° apart), 1 V at 2.35 to 2.43 Å and 1 Sr at 2.63 to 2.72 Å", "O3 and O4": "1 V at 1.60 Å and 1 Sr at 2.69 to 2.75 Å", "O6 and O11": "2 H at 0.97 to 0.99 Å (108 to 110° apart) and 1 Sr at 2.54 to 2.64 Å", "O7": "1 P at 1.53 Å, 1 V at 1.99 Å (P–O–V 134°) and 1 Sr at 3.14 Å", "O10 and O12": "1 P at 1.54 Å, 1 V at 2.01 to 2.02 Å (P–O–V 128 to 129°) and 1 Sr at 2.62 to 2.63 Å"}, "shortest_distances_of_other_pairs_Å": {"Sr–V": 3.77}, "lowest_mixture_of_other_formulas": [{"formula": "VO(HPO4)·2H2O", "space_group": "P2_1/c", "share_of_atoms": 0.518, "formation_energy_eV_per_atom": -1.758, "structure_is_from": "the Materials Project"}, {"formula": "Sr2VO(PO4)2", "space_group": "Cc", "share_of_atoms": 0.259, "formation_energy_eV_per_atom": -2.998, "structure_is_from": "the Materials Project"}, {"formula": "H2O", "space_group": "Cmc2_1", "share_of_atoms": 0.111, "formation_energy_eV_per_atom": -1.094, "structure_is_from": "the Materials Project"}, {"formula": "VO(OH)2", "space_group": "C2/c", "share_of_atoms": 0.111, "formation_energy_eV_per_atom": -1.784, "structure_is_from": "the Materials Project"}], "energy_above_that_mixture_meV_per_atom": -8}, "measured": ["Measured: volume 9.52 Å³/atom (diffraction)."], "notes_on_the_results": {"notes": ["DFT reaches this structure both by itself and after a learned potential has taken the relaxation's first steps. No distortion of lower symmetry was looked for, except any that an order of spins or orbitals brings, so the crystal may be unstable against one.", "Another state ties with parallel spins, which are shown by convention.", "The lowest orders that were compared lie within 1 meV per magnetic atom of each other, so in this method the crystal would order only below about 10 K, if at all, unless other pairs of spins couple more strongly.", "Through its 9 O, Sr shares a face with 1 V, an edge with 1 V, and corners with 2 V and 3 P. Through its 6 O, V1 shares a face with 1 Sr, and corners with 1 Sr and 4 P. Through its 6 O, V2 shares an edge with 1 Sr, and corners with 1 Sr and 4 P. Through its 4 O, P1 shares corners with 1 Sr and 4 V. Through its 4 O, P2 shares corners with 2 Sr and 4 V.", "The formation energy is relative to fcc Sr (ferromagnetic in r²SCAN, unlike the real metal; the moments lower that metal by about 8 meV per Sr atom), V's fitted energy, H₂ molecules, black P (measured enthalpies usually start from red P or else from white P, which lies higher) and O₂'s fitted energy.", "The magnetic order is undecided, since the lowest states are too close to rank with confidence.", "The gap depends on the order: in r²SCAN+U and on the same k-points, another state, with opposed spins and no net moment, has a gap that is 0.23 eV wider.", "Occupations of the d shells' natural orbitals, out of 1 for each spin, with U = 1 eV on V: V1, majority 0.99, 0.37, 0.28, 0.27, 0.23 and minority 0.32, 0.22, 0.21 × 2, 0.08; V2, majority 0.99, 0.37, 0.28, 0.27, 0.23 and minority 0.32, 0.22, 0.21 × 2, 0.08.", "The electrons with a U may settle in several states, and this is the lowest that a search found in this cell.", "The band gap is indirect, from Γ to the zone-boundary point k = (0, 1, 0). Both edges of the gap belong to the majority spin. The least direct gap within one spin lies at a point near k = (0.27, 0.22, −0.57). Here k is in the reciprocal axes of the conventional cell."]}, "run_times": {"relaxation_and_ground_state": ["The learned potential PET-OMat, first guess at the structure, which DFT may not use (54 atoms): 25 s on 4 vCPUs (AMD EPYC).", "r²SCAN+U single point, 23 runs: from 12 s (54 atoms, 24 k-points, light settings) to 95 s (54 atoms, 72 k-points, spin-polarised) on 16 vCPUs (AMD EPYC), summing to 13 min.", "r²SCAN+U search for the lowest filling of the orbitals, 3 runs (54 atoms, 9 k-points, spin-polarised, light settings): 17 to 20 s each on 16 vCPUs (AMD EPYC), summing to 56 s.", "r²SCAN+U relaxation, 2 runs (54 atoms, spin-polarised): 57 s (16 k-points, 10 steps) and 62 s (24 k-points, 7 steps) on 16 vCPUs (AMD EPYC).", "r²SCAN+U single point with band energies, 2 runs (54 atoms, 72 k-points, spin-polarised): 79 s (bands at 36 k-points) and 93 s (bands at 51 k-points) on 16 vCPUs (AMD EPYC).", "Together these used 4.9 vCPU-hours."]}}